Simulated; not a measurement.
{"material": "amorphous SnO₂ on monolayer MoS₂", "family": "amorphous insulators on monolayer channels", "design": {"channel": "MoS2", "host": "Sn", "guest": "Sn", "share": 0.3, "nitrogen": 0}, "what": "one periodic stack of amorphous SnO₂ and monolayer MoS₂, with two interfaces", "formula": "Mo12Sn40H8O84S24", "method": "A stack is periodic, with one perfect trigonal prismatic sheet of 12 formula units between the two faces of a film of the insulator. The film was melted and quenched alone by the learned potential PET-MAD, with every mass set to 25 u, and four hydrogens on each face, which extra anions balance (two H₂O in an oxide). Restraints kept it within 21 Å, the anions apart, and each hydrogen on an anion near its face. That potential, with D3's dispersion, laid the sheet on the film and set the stack's height. Then r²SCAN+rVV10 relaxed its atoms for up to about eight steps at Γ, and r²SCAN at one other k-point lined up the sheet and the film's middle by the potentials at their atoms. The insulator's edges are medians over 6 cells of the glass alone, which PET-MAD quenched and r²SCAN relaxed. They are from PBE0 with 1/ε∞ of exact exchange, in one snapshot of PET-MAD's zero-point and 300 K vibrations. The sheet is cut from the 2H crystal, as r²SCAN+rVV10 relaxes that. Its edges are the free sheet's in HSE06, each moved as spin–orbit coupling moves r²SCAN's. The code is our DFT code, but for the crystal, the spin–orbit shifts and the glass's ε∞, which are VASP's.", "check_against_measurements": {"summary": "This method failed its check, against 20 barriers for holes by photoemission on MoS₂ and WS₂ of one or more layers. A change of insulator was 1.31 eV off (root mean square), where 0.5 was allowed and predicting no change gives 1.28. The values were 1.0 eV off, and the worst, one each of TiO₂ and ZnO, 2.5 eV. Three changes of channel on silica were 0.95 eV off, against 0.57. Six conduction edges by internal photoemission were from 0.4 eV too low to 1.4 eV too high. These figures are from before hydrogen was tethered to the anions in the melt. The channel's gap, which the barrier for electrons subtracts, is unchecked, as are the density, the permittivity and the bonds.", "properties": {}}, "caveats": ["The barriers rest on the dipoles of the film's faces, which the potential and the assumed amount of hydrogen set, and the standard errors leave that out. The potential feels no long-range field, and nothing keeps a film unpolarised. So a stack's barriers are for the film's middle, between faces whose own can differ by 2 eV. An insulator that is grown on a sheet may meet it quite differently, and its screening of the sheet's gap isn't included.", "A stack has a gap if r²SCAN gives it over 0.3 eV at its one k-point. The others are averaged in, and the mean is unsound if they are the majority.", "By our own rule, a cell is partly crystallised if its cations' strongest Bragg peak is over half a perfect crystal's. Glassy ones have 0.15 to 0.4 of it, and some lie between.", "The hybrid's gaps of these glasses can miss those of real films by about 2 eV either way. Silica's is 9.9 eV against a measured 8.9 (Afanas'ev and Stesmans, 2000).", "The quick quench leaves defects in some films, such as molecules of water, or silicon with under four anions."], "this_stack": {"electron_barrier_ev": -1.77, "hole_barrier_ev": 2.57, "r2scan_gap_at_one_k_point_ev": 0.583}, "mean_of_all_stacks": {"electron_barrier_ev": -1.781, "hole_barrier_ev": 2.582, "percent_with_a_gap": 81.25}, "partly_crystallised": false, "strongest_bragg_peak_of_the_cations": 0.202, "closest_pair_across_without_hydrogen": {"atoms": "S–O", "angstrom": 2.92}, "hydrogens_on_no_anion": 0, "oxygens_with_two_or_more_hydrogens": 1, "quench_ps": 16.2, "structure_from_learned_potential": {"lattice_angstrom": [[11.0, 0.0, 0.0], [-5.5, 9.526, 0.0], [0.0, 0.0, 26.155]], "sites_fractional": [["Mo", 0.1808, 0.6818, 0.0514], ["S", 0.847, 0.3488, 0.9928], ["S", 0.8484, 0.3501, 0.1115], ["Mo", 0.3483, 0.0157, 0.0513], ["S", 0.0138, 0.6821, 0.9922], ["S", 0.0145, 0.6834, 0.111], ["Mo", 0.1792, 0.1813, 0.051], ["S", 0.8471, 0.8503, 0.9924], ["S", 0.8481, 0.8496, 0.1115], ["Mo", 0.3466, 0.5159, 0.051], ["S", 0.0123, 0.1817, 0.9922], ["S", 0.0143, 0.1826, 0.1111], ["Mo", 0.5136, 0.8484, 0.0517], ["S", 0.1797, 0.515, 0.9918], ["S", 0.1806, 0.5155, 0.1109], ["Mo", 0.5145, 0.3497, 0.0519], ["S", 0.1808, 0.0152, 0.9917], ["S", 0.1817, 0.0155, 0.1098], ["Mo", 0.6812, 0.6829, 0.0518], ["S", 0.3475, 0.3486, 0.9919], ["S", 0.3449, 0.3489, 0.11], ["Mo", 0.8472, 0.0158, 0.0521], ["S", 0.5146, 0.683, 0.992], ["S", 0.5134, 0.6814, 0.1111], ["Mo", 0.6815, 0.1826, 0.0525], ["S", 0.3477, 0.8491, 0.9922], ["S", 0.3468, 0.8483, 0.111], ["Mo", 0.8472, 0.5158, 0.052], ["S", 0.5171, 0.1842, 0.9934], ["S", 0.5143, 0.1837, 0.1112], ["Mo", 0.0136, 0.8493, 0.0514], ["S", 0.6809, 0.516, 0.9925], ["S", 0.6805, 0.5164, 0.1116], ["Mo", 0.0139, 0.3486, 0.0516], ["S", 0.6805, 0.016, 0.9928], ["S", 0.6799, 0.0147, 0.1117], ["Sn", 0.0972, 0.1758, 0.6304], ["Sn", 0.2739, 0.2021, 0.3523], ["O", 0.5371, 0.5533, 0.3262], ["Sn", 0.9388, 0.4435, 0.4878], ["O", 0.9899, 0.9643, 0.7837], ["O", 0.7463, 0.6119, 0.5042], ["O", 0.5788, 0.1086, 0.5741], ["Sn", 0.4163, 0.777, 0.6935], ["O", 0.3103, 0.0577, 0.7829], ["Sn", 0.7683, 0.8783, 0.7666], ["O", 0.7845, 0.8183, 0.6907], ["Sn", 0.1203, 0.7473, 0.5716], ["O", 0.7928, 0.0707, 0.7673], ["Sn", 0.6563, 0.0307, 0.5127], ["O", 0.1084, 0.2303, 0.7774], ["Sn", 0.3177, 0.6424, 0.511], ["O", 0.6106, 0.6351, 0.4302], ["O", 0.0275, 0.6343, 0.8169], ["O", 0.4952, 0.9808, 0.8119], ["O", 0.6513, 0.2785, 0.7592], ["O", 0.4061, 0.7184, 0.3546], ["O", 0.7954, 0.5766, 0.3532], ["O", 0.3599, 0.587, 0.2399], ["Sn", 0.6484, 0.7327, 0.504], ["Sn", 0.3121, 0.1619, 0.2332], ["O", 0.3522, 0.7864, 0.8776], ["O", 0.5165, 0.8215, 0.5122], ["O", 0.8001, 0.2409, 0.6776], ["O", 0.7973, 0.7076, 0.7768], ["O", 0.8474, 0.1015, 0.3765], ["O", 0.3056, 0.304, 0.2852], ["Sn", 0.7767, 0.5788, 0.5788], ["O", 0.7735, 0.0474, 0.5756], ["O", 0.427, 0.1251, 0.8934], ["O", 0.2245, 0.7586, 0.5006], ["Sn", 0.146, 0.338, 0.4496], ["O", 0.2814, 0.0436, 0.4637], ["O", 0.2636, 0.2917, 0.4984], ["Sn", 0.4361, 0.572, 0.3856], ["Sn", 0.4205, 0.3759, 0.5482], ["O", 0.1197, 0.0797, 0.2075], ["O", 0.4536, 0.2605, 0.387], ["O", 0.2952, 0.3696, 0.613], ["O", 0.029, 0.0646, 0.5692], ["Sn", 0.4158, 0.0779, 0.6184], ["Sn", 0.991, 0.7915, 0.813], ["O", 0.9498, 0.563, 0.5494], ["Sn", 0.748, 0.9018, 0.628], ["O", 0.6828, 0.1638, 0.3282], ["Sn", 0.7659, 0.6951, 0.3048], ["O", 0.6628, 0.8371, 0.8402], ["O", 0.0234, 0.3252, 0.6012], ["O", 0.2927, 0.0647, 0.3025], ["O", 0.1315, 0.903, 0.8671], ["O", 0.4521, 0.9851, 0.6882], ["O", 0.665, 0.5223, 0.6935], ["Sn", 0.1929, 0.4889, 0.6348], ["O", 0.3617, 0.0188, 0.2067], ["O", 0.2441, 0.6388, 0.5821], ["O", 0.9275, 0.8083, 0.4264], ["O", 0.4674, 0.3428, 0.207], ["O", 0.8531, 0.6963, 0.8824], ["O", 0.7575, 0.3954, 0.6132], ["O", 0.2468, 0.8028, 0.2714], ["O", 0.6, 0.0945, 0.4466], ["O", 0.1933, 0.6435, 0.6765], ["Sn", 0.1289, 0.8758, 0.3212], ["Sn", 0.092, 0.6244, 0.7471], ["O", 0.5596, 0.7995, 0.749], ["O", 0.5472, 0.3372, 0.5065], ["O", 0.1195, 0.4487, 0.5067], ["Sn", 0.2575, 0.4321, 0.7598], ["O", 0.9654, 0.3441, 0.4252], ["Sn", 0.7683, 0.231, 0.3952], ["Sn", 0.3962, 0.7481, 0.2824], ["Sn", 0.9402, 0.2245, 0.7283], ["O", 0.9008, 0.5304, 0.7106], ["Sn", 0.1207, 0.8171, 0.4501], ["Sn", 0.1592, 0.0783, 0.5158], ["O", 0.3601, 0.3286, 0.7365], ["O", 0.5744, 0.9115, 0.2629], ["O", 0.4966, 0.2454, 0.6669], ["O", 0.5441, 0.8253, 0.6352], ["Sn", 0.4695, 0.4903, 0.2531], ["Sn", 0.9022, 0.97, 0.4081], ["O", 0.6693, 0.6365, 0.2388], ["O", 0.3725, 0.5532, 0.8152], ["O", 0.0665, 0.862, 0.5205], ["O", 0.3073, 0.5589, 0.4415], ["Sn", 0.7382, 0.0182, 0.3087], ["O", 0.9644, 0.7936, 0.2789], ["Sn", 0.4893, 0.2004, 0.4523], ["O", 0.7673, 0.8593, 0.3421], ["O", 0.8102, 0.2555, 0.5198], ["O", 0.9369, 0.7109, 0.6243], ["Sn", 0.4614, 0.4236, 0.6711], ["O", 0.3727, 0.5551, 0.6895], ["O", 0.0481, 0.1196, 0.4554], ["Sn", 0.4484, 0.7603, 0.8171], ["O", 0.257, 0.3601, 0.3845], ["Sn", 0.8709, 0.6976, 0.7006], ["O", 0.5682, 0.4811, 0.6011], ["O", 0.0663, 0.4308, 0.7591], ["O", 0.1267, 0.3241, 0.687], ["O", 0.064, 0.7983, 0.7342], ["O", 0.888, 0.0895, 0.2564], ["O", 0.1967, 0.8264, 0.3816], ["O", 0.1807, 0.0872, 0.6747], ["O", 0.0837, 0.0271, 0.3603], ["Sn", 0.4937, 0.0919, 0.7531], ["Sn", 0.7142, 0.3655, 0.6909], ["Sn", 0.7775, 0.5858, 0.427], ["O", 0.9704, 0.6064, 0.4449], ["O", 0.3044, 0.7433, 0.7613], ["O", 0.7586, 0.9297, 0.4705], ["Sn", 0.8111, 0.2449, 0.5982], ["O", 0.4541, 0.57, 0.5279], ["Sn", 0.3248, 0.9454, 0.8564], ["O", 0.7282, 0.3699, 0.434], ["O", 0.2567, 0.8898, 0.6152], ["O", 0.3263, 0.162, 0.5711], ["O", 0.9073, 0.0777, 0.6657], ["Sn", 0.1778, 0.1064, 0.7493], ["O", 0.7406, 0.765, 0.5752], ["H", 0.058, 0.0901, 0.2316], ["H", 0.2841, 0.8777, 0.2443], ["H", 0.4595, 0.0499, 0.213], ["H", 0.8444, 0.0643, 0.2232], ["H", 0.3656, 0.1629, 0.8985], ["H", 0.9193, 0.6927, 0.9061], ["H", 0.7884, 0.6003, 0.8725], ["H", 0.6952, 0.9253, 0.8579]]}, "structure_after_r2scan": {"lattice_angstrom": [[11.0, 0.0, 0.0], [-5.5, 9.526, 0.0], [0.0, 0.0, 26.155]], "sites_fractional": [["Mo", 0.2489, 0.7707, 0.0486], ["S", 0.9162, 0.4386, 0.99], ["S", 0.9158, 0.4375, 0.1094], ["Mo", 0.4172, 0.1049, 0.0487], ["S", 0.0807, 0.771, 0.9897], ["S", 0.0839, 0.7723, 0.1093], ["Mo", 0.2498, 0.2726, 0.0495], ["S", 0.9161, 0.9385, 0.9899], ["S", 0.9154, 0.9375, 0.109], ["Mo", 0.416, 0.6057, 0.0483], ["S", 0.0831, 0.2719, 0.9898], ["S", 0.083, 0.2716, 0.1094], ["Mo", 0.5835, 0.9374, 0.0478], ["S", 0.2478, 0.6038, 0.989], ["S", 0.2502, 0.6058, 0.1087], ["Mo", 0.5819, 0.4371, 0.0499], ["S", 0.249, 0.1054, 0.9899], ["S", 0.2515, 0.1059, 0.1083], ["Mo", 0.7491, 0.7712, 0.0493], ["S", 0.4162, 0.4376, 0.9894], ["S", 0.4162, 0.4414, 0.1086], ["Mo", 0.9165, 0.1051, 0.0494], ["S", 0.5838, 0.7707, 0.9883], ["S", 0.5822, 0.7717, 0.1083], ["Mo", 0.7492, 0.2715, 0.0493], ["S", 0.4153, 0.9374, 0.989], ["S", 0.4181, 0.9367, 0.1072], ["Mo", 0.9161, 0.6048, 0.05], ["S", 0.5835, 0.2724, 0.9897], ["S", 0.5822, 0.2702, 0.1093], ["Mo", 0.0827, 0.9382, 0.0497], ["S", 0.7483, 0.6028, 0.9905], ["S", 0.7486, 0.6046, 0.1095], ["Mo", 0.0829, 0.4383, 0.0495], ["S", 0.7512, 0.1065, 0.9892], ["S", 0.7482, 0.1034, 0.1086], ["Sn", 0.08, 0.15, 0.6309], ["Sn", 0.252, 0.1742, 0.3518], ["O", 0.5121, 0.5216, 0.3266], ["Sn", 0.9179, 0.4152, 0.4874], ["O", 0.9757, 0.9388, 0.782], ["O", 0.7252, 0.5836, 0.5051], ["O", 0.557, 0.0813, 0.5735], ["Sn", 0.4001, 0.7495, 0.6941], ["O", 0.2955, 0.0341, 0.7819], ["Sn", 0.7528, 0.8518, 0.7677], ["O", 0.7684, 0.7917, 0.6915], ["Sn", 0.1001, 0.719, 0.5721], ["O", 0.7771, 0.0442, 0.7677], ["Sn", 0.6368, 0.0032, 0.5138], ["O", 0.0931, 0.205, 0.7781], ["Sn", 0.2978, 0.6154, 0.5114], ["O", 0.5894, 0.6087, 0.4309], ["O", 0.0121, 0.6088, 0.8172], ["O", 0.4798, 0.9541, 0.8117], ["O", 0.6345, 0.25, 0.7589], ["O", 0.3867, 0.6917, 0.3549], ["O", 0.7698, 0.5442, 0.3548], ["O", 0.3386, 0.5609, 0.2406], ["Sn", 0.6275, 0.7051, 0.5051], ["Sn", 0.279, 0.1314, 0.2309], ["O", 0.3418, 0.7623, 0.879], ["O", 0.4953, 0.7947, 0.5127], ["O", 0.783, 0.2134, 0.6779], ["O", 0.7832, 0.6819, 0.7778], ["O", 0.8136, 0.0647, 0.3809], ["O", 0.2789, 0.2753, 0.2852], ["Sn", 0.7582, 0.5517, 0.5794], ["O", 0.7529, 0.0204, 0.5774], ["O", 0.4288, 0.1091, 0.8918], ["O", 0.2046, 0.7313, 0.5011], ["Sn", 0.1255, 0.3101, 0.4502], ["O", 0.2598, 0.0152, 0.4644], ["O", 0.2421, 0.2642, 0.4993], ["Sn", 0.4151, 0.5449, 0.3861], ["Sn", 0.4005, 0.3486, 0.5485], ["O", 0.085, 0.0408, 0.208], ["O", 0.4308, 0.2277, 0.387], ["O", 0.2772, 0.343, 0.6134], ["O", 0.0093, 0.037, 0.5703], ["Sn", 0.3958, 0.0511, 0.6188], ["Sn", 0.9806, 0.769, 0.813], ["O", 0.9296, 0.5353, 0.5492], ["Sn", 0.7319, 0.8751, 0.629], ["O", 0.6673, 0.1415, 0.3281], ["Sn", 0.7401, 0.6617, 0.3058], ["O", 0.6462, 0.8088, 0.8411], ["O", 0.0051, 0.3001, 0.6019], ["O", 0.2667, 0.037, 0.3017], ["O", 0.1247, 0.884, 0.8655], ["O", 0.4356, 0.9574, 0.6881], ["O", 0.6481, 0.4961, 0.6935], ["Sn", 0.1758, 0.4625, 0.6353], ["O", 0.3318, 0.99, 0.2065], ["O", 0.2246, 0.6108, 0.5824], ["O", 0.9057, 0.7794, 0.4277], ["O", 0.4299, 0.3123, 0.2041], ["O", 0.853, 0.7442, 0.8803], ["O", 0.7398, 0.3685, 0.6134], ["O", 0.2272, 0.7782, 0.2723], ["O", 0.5789, 0.0672, 0.4478], ["O", 0.1755, 0.6169, 0.6766], ["Sn", 0.1073, 0.8482, 0.3216], ["Sn", 0.0759, 0.5985, 0.7474], ["O", 0.5451, 0.7732, 0.7494], ["O", 0.526, 0.312, 0.5053], ["O", 0.0987, 0.4212, 0.5069], ["Sn", 0.2407, 0.4063, 0.7603], ["O", 0.9457, 0.3153, 0.425], ["Sn", 0.7472, 0.2046, 0.3958], ["Sn", 0.3748, 0.7221, 0.2826], ["Sn", 0.9235, 0.1986, 0.7288], ["O", 0.8837, 0.5029, 0.7108], ["Sn", 0.0999, 0.7893, 0.4508], ["Sn", 0.1377, 0.0505, 0.5163], ["O", 0.3439, 0.3041, 0.7364], ["O", 0.5554, 0.8842, 0.265], ["O", 0.4788, 0.2193, 0.6668], ["O", 0.5273, 0.7957, 0.6358], ["Sn", 0.4432, 0.4594, 0.2523], ["Sn", 0.8812, 0.9413, 0.4094], ["O", 0.6457, 0.5987, 0.2397], ["O", 0.3563, 0.528, 0.8151], ["O", 0.0462, 0.8344, 0.5215], ["O", 0.2869, 0.5323, 0.442], ["Sn", 0.7175, 0.9897, 0.3104], ["O", 0.9395, 0.7602, 0.2814], ["Sn", 0.466, 0.1702, 0.4529], ["O", 0.7477, 0.8304, 0.3422], ["O", 0.7922, 0.2272, 0.5202], ["O", 0.9182, 0.6831, 0.6249], ["Sn", 0.4449, 0.398, 0.6712], ["O", 0.3563, 0.5295, 0.6896], ["O", 0.0264, 0.0918, 0.4567], ["Sn", 0.4344, 0.7361, 0.8176], ["O", 0.2366, 0.3318, 0.3854], ["Sn", 0.8536, 0.6701, 0.7018], ["O", 0.5499, 0.4543, 0.601], ["O", 0.0491, 0.4046, 0.7597], ["O", 0.1093, 0.2983, 0.6874], ["O", 0.0491, 0.7716, 0.7335], ["O", 0.879, 0.075, 0.2633], ["O", 0.1754, 0.8001, 0.3824], ["O", 0.1667, 0.0636, 0.6745], ["O", 0.062, 0.9998, 0.3622], ["Sn", 0.4762, 0.0641, 0.7533], ["Sn", 0.6969, 0.3384, 0.6911], ["Sn", 0.7571, 0.5588, 0.4284], ["O", 0.9515, 0.5794, 0.445], ["O", 0.2887, 0.7154, 0.7616], ["O", 0.7396, 0.9018, 0.4728], ["Sn", 0.7939, 0.2188, 0.5985], ["O", 0.4338, 0.5428, 0.5288], ["Sn", 0.3179, 0.9242, 0.8601], ["O", 0.7107, 0.3439, 0.4354], ["O", 0.2379, 0.8624, 0.6151], ["O", 0.3068, 0.1347, 0.571], ["O", 0.8917, 0.0509, 0.6669], ["Sn", 0.1636, 0.0828, 0.7492], ["O", 0.7219, 0.7381, 0.5759], ["H", 0.0204, 0.0478, 0.2319], ["H", 0.2651, 0.8539, 0.245], ["H", 0.4323, 0.0275, 0.207], ["H", 0.8633, 0.1254, 0.2362], ["H", 0.3684, 0.147, 0.8996], ["H", 0.9027, 0.7698, 0.9127], ["H", 0.7528, 0.6842, 0.8852], ["H", 0.6786, 0.8953, 0.8601]]}, "definitions": "The barrier for holes is the channel's valence edge less the insulator's, and that for electrons is the insulator's conduction edge less the channel's. By our own rule, the glass's valence edge passes over one filled level for every 20 anions, which in oxides usually puts it 0.2 to 0.7 eV under the highest, and with nitrogen can put it further. Its conduction edge passes over up to as many empty levels that are spread over fewer than ten atoms.", "run_times": ["r²SCAN and HSE06 on the channel in our DFT code, 2 runs (3 to 12 atoms): 8 to 30 s each on 16 vCPUs (AMD EPYC, Intel Xeon).", "melt, quench and vibrations of the glass with PET-MAD, 6 runs (111 atoms): 838 to 2,584 s each on 4 vCPUs (AMD EPYC, Intel Xeon).", "r²SCAN relaxation of the glass in our DFT code, 6 runs (111 atoms): 96 to 337 s each on 16 vCPUs (AMD EPYC).", "levels of the glass in our DFT code, once with HSE06 and twice with dielectric-dependent PBE0, 6 runs (111 atoms): 281 to 1,157 s each on 16 vCPUs (AMD EPYC, Intel Xeon).", "melt and quench of the film with PET-MAD, 16 runs (132 atoms): 1,699 to 2,839 s each on 4 vCPUs (AMD EPYC).", "relaxation of the sheet on the film with PET-MAD and D3, 16 runs (168 atoms): 515 to 699 s each on 4 vCPUs (AMD EPYC).", "r²SCAN+rVV10 relaxation of the stack in our DFT code, 16 runs (168 atoms): 71 to 121 s each on 16 vCPUs (AMD EPYC, Intel Xeon)."]}